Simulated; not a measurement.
{"formula": "HfO2", "space_group": "Pca2_1", "property": "a dopant's or impurity's charge states, levels and formation energy", "of": {"defect": "interstitial K"}, "series": ["Guests between the atoms in HfO2 (Pca2_1)", "K between the atoms in different crystals"], "results": {"r²SCAN": {"method": {"name": "r²SCAN supercell at one k-point, searched from several starting structures in PBEsol, corrected for its size, and set against HSE06's band edges, with the energies of the states that are stable or nearly so from a larger supercell of 192 atoms", "program": "VASP 6.6.1 for the supercells and the alignment of the band edges, and our DFT code for the host's permittivities, gap in HSE06 and competing phases, with our own scripts for the search, the relaxations and the size correction", "known_error": "As it's run here, against 10 measured levels of interstitials (all in Si or Ge), this method was 0.08 eV off on average, or 7% of the gap (18% at worst), where guessing mid-gap is 27% off. Any that it didn't find in the gap (2) count as at its edge. That passed our mark. The tests of the method as it's run here weren't blind: the calculation, and our rules for which values count, were refined after results on those cases had been seen, though nothing was fitted to them. Formation energies were checked only for 8 interstitial 3d metals in Si, and were 0.43 eV (16%) from measured ones on average, and mostly too low.", "formation_energies": "They are VASP's, all raised by 0.17 eV, which is our DFT code's difference from it on single points at a charge of +1, each with its own elements. That is because VASP's PAW files here are lighter."}, "values": {"host_band_gap_in_HSE06_eV": 6.08, "stable_charges": [1, 0], "further_charges_may_be_stable": true, "transition_levels": [{"charges": "+1/0", "rests_on": "the carrier's orbital in the distorted cell without it, which avoids self-interaction", "above_valence_band_eV": 4.64, "below_conduction_band_eV": 1.44, "kind": "electron localised at the defect"}], "formation_energy_with_fermi_level_at_valence_band_top_eV": {"+1": 3.01, "0": 7.65}, "formation_energy_with_fermi_level_in_mid_gap_eV": 6.05, "growth_for_these_energies": {"favours_the_defect": "most", "chemical_potentials_from_elements_at_0_K_eV": {"K": 0.0}, "in_equilibrium_with": ["elemental K"]}, "unpaired_electrons": {"+1": 0, "0": 1}, "capture_of_a_carrier": {"charge_before": 0, "captures": "hole", "zero_phonon_line_eV": 4.64, "relaxation_energy_eV": 1.21, "mean_phonon_energy_meV": 56, "huang_rhys_factor": 21.5, "classical_barrier_to_nonradiative_capture_eV": 2.45, "emission_peak_if_radiative_eV": 3.44, "emission_width_at_300_K_eV": 0.69}}, "bader_charges": {"method": "Bader's partition of r²SCAN's density in our DFT code, on VASP's structures and spins, in units of e. They are usually much smaller than formal charges.", "by_the_cell's_charge": {"+1": {"guest": 0.71, "nearest_neighbours": [{"element": "Hf", "count": 3, "mean_charge": 2.66, "in_the_perfect_crystal": 2.74}, {"element": "O", "count": 8, "mean_charge": -1.37, "in_the_perfect_crystal": -1.37}]}, "−1": {"guest": 0.7, "nearest_neighbours": [{"element": "Hf", "count": 3, "mean_charge": 2.43, "in_the_perfect_crystal": 2.74}, {"element": "O", "count": 8, "mean_charge": -1.37, "in_the_perfect_crystal": -1.37}]}, "−3": {"guest": 0.76, "nearest_neighbours": [{"element": "Hf", "count": 1, "mean_charge": 1.43, "in_the_perfect_crystal": 2.74}, {"element": "O", "count": 8, "mean_charge": -1.35, "in_the_perfect_crystal": -1.37}]}, "−5": {"guest": 0.67, "nearest_neighbours": [{"element": "Hf", "count": 1, "mean_charge": 1.52, "in_the_perfect_crystal": 2.74}, {"element": "O", "count": 6, "mean_charge": -1.37, "in_the_perfect_crystal": -1.37}]}}}, "second_code": {"method": "Our DFT code repeated the stable states in r²SCAN as single points on VASP's structures and spins, with its own PAW files and its own energies of the elements. It then searched each for a lower electronic state, with the spin free and the atoms held. The structures, the band edges, any change in a larger supercell and any hydrogen-like estimate are taken from the first calculation, so those aren't checked. For a localised carrier only the closed shell at its structure was repeated, since its energy is taken from that.", "levels_above_valence_band": {"(+1/0)": {"VASP_eV": 4.64, "dft_eV": 4.59, "difference_as_percent_of_the_gap": -0.9}}, "formation_energy_from_the_elements_in_mid_gap": {"VASP_eV": 5.88, "dft_eV": 6.05, "difference_as_percent": 2.9}, "search_by_charge": {"+1": "It found no state more than 0.05 eV lower.", "−1": "It found no state more than 0.05 eV lower.", "−3": "It found no state more than 0.05 eV lower.", "−5": "It found no state more than 0.05 eV lower."}}}, "HSE06": {"method": {"name": "HSE06 supercell at one k-point, with the atoms relaxed from where r²SCAN left them after a search in PBEsol, and corrected for its size, with r²SCAN's changes of energy in a larger supercell of 192 atoms", "program": "Our DFT code, after the semilocal runs in VASP 6.6.1, with our own scripts for the search, the relaxations and the size correction", "known_error": "As it's run here, against 9 measured levels of interstitials (all in Si or Ge), this method was 0.13 eV off on average, or 12% of the gap (28% at worst), where guessing mid-gap is 26% off. Any that it didn't find in the gap (2) count as at its edge. That missed our pass mark, since it lacked over a fifth of the levels. It gave no value for 1 more. The tests of the method as it's run here weren't blind: the calculation, and our rules for which values count, were refined after results on those cases had been seen, though nothing was fitted to them."}, "values": {"host_band_gap_eV": 6.09, "stable_charges": [1, 0], "further_charges_may_be_stable": true, "transition_levels": [{"charges": "+1/0", "above_valence_band_eV": 4.81, "below_conduction_band_eV": 1.28}], "capture_of_a_carrier": {"charge_before": 0, "captures": "hole", "zero_phonon_line_eV": 4.81, "relaxation_energy_eV": 1.27, "mean_phonon_energy_meV": 58, "huang_rhys_factor": 22.0, "classical_barrier_to_nonradiative_capture_eV": 2.47, "emission_peak_if_radiative_eV": 3.54, "emission_width_at_300_K_eV": 0.71}}}, "DD-RSH-CAM": {"method": {"name": "DD-RSH-CAM supercell at one k-point, with the atoms relaxed from where r²SCAN left them after a search in PBEsol, and corrected for its size, with r²SCAN's changes of energy in a larger supercell of 192 atoms", "program": "Our DFT code, after the semilocal runs in VASP 6.6.1, with our own scripts for the search, the relaxations and the size correction", "known_error": "As it's run here, against 9 measured levels of interstitials (all in Si or Ge), this method was 0.23 eV off on average, or 20% of the gap (54% at worst), and mostly too high, where guessing mid-gap is 26% off. Any that it didn't find in the gap (2) count as at its edge. That missed our pass mark, since it lacked over a fifth of the levels. It gave no value for 1 more. The tests of the method as it's run here weren't blind: the calculation, and our rules for which values count, were refined after results on those cases had been seen, though nothing was fitted to them."}, "values": {"host_band_gap_eV": 7.12, "stable_charges": [1, 0], "further_charges_may_be_stable": true, "transition_levels": [{"charges": "+1/0", "above_valence_band_eV": 5.55, "below_conduction_band_eV": 1.58}], "capture_of_a_carrier": {"charge_before": 0, "captures": "hole", "zero_phonon_line_eV": 5.55, "relaxation_energy_eV": 1.36, "mean_phonon_energy_meV": 58, "huang_rhys_factor": 23.3, "classical_barrier_to_nonradiative_capture_eV": 3.22, "emission_peak_if_radiative_eV": 4.18, "emission_width_at_300_K_eV": 0.74}}}}, "agreement": "The functionals r²SCAN, HSE06 and DD-RSH-CAM agree that this defect can turn positive (a donor level), and that it is stable at a charge of +1 and 0. A level counts here however deep it is, and needn't dope the crystal. Further charges may be stable in each. The one level that can be compared is (+1/0): r²SCAN, HSE06 and DD-RSH-CAM put it 76%, 79% and 78% of the way up their gaps, and differ by 3% of the gap. These results aren't independent: the hybrids start from r²SCAN's structures and spins, or from each other's, and try no other charge, and r²SCAN takes HSE06's band edges.", "formation_energy_from_the_elements_in_mid_gap": {"about": "The guest comes from its element at 0 K, and any atom that it replaces returns to its own, so no compound limits their chemical potentials. The Fermi level is in the middle of HSE06's gap, and each method has its own lowest charge there. The elements have r²SCAN's structures and magnetic orders in each method, but for weak moments and moves worth under 0.05 eV, and any change that r²SCAN found in a larger supercell is added in each. Unless it's noted otherwise, the r²SCAN and rev-vdW-DF2 values are VASP's, shifted by our DFT code's difference from it on single points in r²SCAN. The HSE06 value comes from the same code and supercells as its levels, with no dispersion forces. The rev-vdW-DF2 value comes from single points in VASP on r²SCAN's structures and spins, at each charge within 0.5 eV of the lowest in r²SCAN. HSE06's and rev-vdW-DF2's formation energies haven't been checked against measurements.", "r²SCAN": {"program": "VASP, shifted towards our DFT code", "charge": 1, "energy_eV": 6.05}, "HSE06": {"program": "our DFT code", "charge": 1, "energy_eV": 6.41, "by_charge_with_fermi_level_at_valence_band_top_eV": {"+1": 3.37, "0": 8.18}}, "rev-vdW-DF2": {"program": "VASP, shifted towards our DFT code", "charge": 1, "energy_eV": 5.97}, "agreement": {"on_the_sign": "they agree", "spread_eV": 0.44, "spread_as_percent_of_the_mean_size": 7}}, "explaining_quantities": {"about": "These are for the first supercell, and the charges that came out stable, except those whose energy is only an estimate. Each functional relaxes from the last one's structure, and stops once it's predicted to gain under 8 meV more (16 in r²SCAN, after its first step), so distances may be a few hundredths of an Å off its own minimum, or still the last one's. One k-point can split bonds that should be equal, by as much as 6% for a soft centre in a narrow gap, and so a splitting of that size doesn't show a real distortion. A guest's move off its site may be false too. Orbitals are Kohn–Sham ones at the supercell's one k-point, which misses the band edges, and count from that functional's own valence-band top with no correction for the cell's charge, so they aren't transition levels. The nearest atoms needn't all be bonded.", "host_band_edges_on_r²SCAN's_structure_with_the_mean_potentials_aligned": {"r²SCAN": {"valence_band_top_eV": 0.0, "conduction_band_bottom_eV": 4.9}, "HSE06": {"valence_band_top_eV": -0.73, "conduction_band_bottom_eV": 5.36}}, "host_static_permittivity_in_r²SCAN_principal_values": [19.2, 22.0, 23.7], "r²SCAN": {"moments_and_shares": "within VASP's atomic spheres", "by_charge": {"+1": {"nearest_atoms_Å": {"O": [2.27, 2.3, 2.34, 2.36, 2.59, 2.66, 2.73, 2.73], "Hf": [2.48, 2.63, 2.69]}, "largest_move_of_a_host_atom_Å": 1.07, "the_cell's_moment_μB": 0, "highest_filled_orbital": {"eV": 0.11, "percent_on_the_guest": 1}, "lowest_empty_orbital": {"eV": 4.67, "percent_on_the_guest": 10}}, "0": {"nearest_atoms_Å": {"O": [2.28, 2.33, 2.36, 2.37, 2.6, 2.7, 2.7, 2.73], "Hf": [2.5, 2.66, 2.7]}, "largest_move_of_a_host_atom_Å": 1.14, "percent_of_the_trapped_carrier_on_the_guest": 3}, "-1": {"is_settled": false, "nearest_atoms_Å": {"O": [2.27, 2.36, 2.36, 2.38, 2.57, 2.61, 2.7, 2.73], "Hf": [2.48, 2.64, 2.69]}, "largest_move_of_a_host_atom_Å": 1.14, "the_cell's_moment_μB": 0, "highest_filled_orbital": {"eV": 3.29, "percent_on_the_guest": 2}, "lowest_empty_orbital": {"eV": 4.76, "percent_on_the_guest": 13}}, "-3": {"is_settled": false, "nearest_atoms_Å": {"O": [2.31, 2.34, 2.36, 2.42, 2.47, 2.63, 2.72, 2.74], "Hf": [2.79]}, "largest_move_of_a_host_atom_Å": 2.43, "the_cell's_moment_μB": 0, "highest_filled_orbital": {"eV": 3.86, "percent_on_the_guest": 2}, "lowest_empty_orbital": {"eV": 4.97, "percent_on_the_guest": 0}}, "-5": {"is_settled": false, "nearest_atoms_Å": {"O": [2.22, 2.32, 2.34, 2.37, 2.4, 2.42, 2.76], "Hf": [2.7]}, "largest_move_of_a_host_atom_Å": 1.04, "the_cell's_moment_μB": 0, "highest_filled_orbital": {"eV": 3.72, "percent_on_the_guest": 1}, "lowest_empty_orbital": {"eV": 4.75, "percent_on_the_guest": 5}}}}, "HSE06": {"moments_and_shares": "Hirshfeld's and Voronoi's, in our DFT code", "by_charge": {"+1": {"nearest_atoms_Å": {"O": [2.26, 2.29, 2.33, 2.36, 2.6, 2.66, 2.72, 2.73], "Hf": [2.49, 2.64, 2.68]}, "largest_move_of_a_host_atom_Å": 1.07, "the_cell's_moment_μB": 0, "highest_filled_orbital": {"eV": 0.11, "percent_on_the_guest": 0}, "lowest_empty_orbital": {"eV": 5.85, "percent_on_the_guest": 6}}, "0": {"nearest_atoms_Å": {"O": [2.26, 2.33, 2.36, 2.36, 2.61, 2.68, 2.71, 2.73], "Hf": [2.5, 2.66, 2.69]}, "largest_move_of_a_host_atom_Å": 1.13, "the_cell's_moment_μB": 1, "moment_on_the_guest_μB": 0.02, "highest_filled_orbital": {"eV": 3.85, "percent_on_the_guest": 2}, "lowest_empty_orbital": {"eV": 5.88, "percent_on_the_guest": 3}}, "-1": {"is_settled": false, "nearest_atoms_Å": {"O": [2.26, 2.35, 2.35, 2.38, 2.55, 2.62, 2.7, 2.73], "Hf": [2.48, 2.65, 2.68]}, "largest_move_of_a_host_atom_Å": 1.15, "the_cell's_moment_μB": 0, "highest_filled_orbital": {"eV": 3.75, "percent_on_the_guest": 1}, "lowest_empty_orbital": {"eV": 5.93, "percent_on_the_guest": 6}}, "-3": {"is_settled": false, "nearest_atoms_Å": {"O": [2.29, 2.34, 2.36, 2.42, 2.47, 2.63, 2.72, 2.74], "Hf": [2.8]}, "largest_move_of_a_host_atom_Å": 2.43, "the_cell's_moment_μB": 0, "highest_filled_orbital": {"eV": 4.49, "percent_on_the_guest": 2}, "lowest_empty_orbital": {"eV": 6.14, "percent_on_the_guest": 0}}, "-5": {"is_settled": false, "nearest_atoms_Å": {"O": [2.22, 2.3, 2.33, 2.37, 2.39, 2.41, 2.75], "Hf": [2.72]}, "largest_move_of_a_host_atom_Å": 1.05, "the_cell's_moment_μB": 0, "highest_filled_orbital": {"eV": 4.28, "percent_on_the_guest": 1}, "lowest_empty_orbital": {"eV": 5.91, "percent_on_the_guest": 3}}}}, "DD-RSH-CAM": {"moments_and_shares": "Hirshfeld's and Voronoi's, in our DFT code", "by_charge": {"+1": {"nearest_atoms_Å": {"O": [2.26, 2.28, 2.33, 2.36, 2.58, 2.65, 2.72, 2.74], "Hf": [2.49, 2.63, 2.68]}, "largest_move_of_a_host_atom_Å": 1.07, "the_cell's_moment_μB": 0, "highest_filled_orbital": {"eV": 0.12, "percent_on_the_guest": 0}, "lowest_empty_orbital": {"eV": 6.89, "percent_on_the_guest": 7}}, "0": {"nearest_atoms_Å": {"O": [2.27, 2.32, 2.36, 2.36, 2.6, 2.67, 2.72, 2.73], "Hf": [2.51, 2.65, 2.69]}, "largest_move_of_a_host_atom_Å": 1.13, "the_cell's_moment_μB": 1, "moment_on_the_guest_μB": 0.02, "highest_filled_orbital": {"eV": 4.19, "percent_on_the_guest": 2}, "lowest_empty_orbital": {"eV": 6.88, "percent_on_the_guest": 3}}, "-1": {"is_settled": false, "nearest_atoms_Å": {"O": [2.25, 2.34, 2.34, 2.39, 2.55, 2.61, 2.7, 2.72], "Hf": [2.48, 2.64, 2.68]}, "largest_move_of_a_host_atom_Å": 1.15, "the_cell's_moment_μB": 0, "highest_filled_orbital": {"eV": 4.14, "percent_on_the_guest": 1}, "lowest_empty_orbital": {"eV": 6.97, "percent_on_the_guest": 6}}, "-3": {"is_settled": false, "nearest_atoms_Å": {"O": [2.3, 2.34, 2.35, 2.42, 2.48, 2.63, 2.72, 2.74], "Hf": [2.8]}, "largest_move_of_a_host_atom_Å": 2.44, "the_cell's_moment_μB": 0, "highest_filled_orbital": {"eV": 4.88, "percent_on_the_guest": 2}, "lowest_empty_orbital": {"eV": 7.18, "percent_on_the_guest": 0}}, "-4": {"is_settled": false, "nearest_atoms_Å": {"O": [2.22, 2.29, 2.33, 2.35, 2.39, 2.46, 2.74], "Hf": [2.71]}, "largest_move_of_a_host_atom_Å": 1.04, "the_cell's_moment_μB": 1, "moment_on_the_guest_μB": 0.01, "highest_filled_orbital": {"eV": 4.28, "percent_on_the_guest": 1}, "lowest_empty_orbital": {"eV": 6.53, "percent_on_the_guest": 1}}, "-5": {"is_settled": false, "nearest_atoms_Å": {"O": [2.22, 2.31, 2.33, 2.37, 2.39, 2.41, 2.75], "Hf": [2.72]}, "largest_move_of_a_host_atom_Å": 1.06, "the_cell's_moment_μB": 0, "highest_filled_orbital": {"eV": 4.64, "percent_on_the_guest": 1}, "lowest_empty_orbital": {"eV": 6.92, "percent_on_the_guest": 4}}}}}, "structure": {"host": {"relaxed_in": "r²SCAN", "relaxed_by": "our DFT code", "cell": {"a": 5.246, "b": 5.03, "c": 5.059}, "sites": [["Hf", "4a", 0.0325, 0.2329, 0], ["O", "4a", 0.1329, 0.4299, 0.3604], ["O", "4a", 0.2322, 0.9611, 0.75]], "starting_structure": "a calculated one from the Materials Project"}, "defect_in_r²SCAN": {"supercell_vectors_Å": [[10.492, 0.0, 0.0], [5.246, -10.06, 0.0], [5.246, 0.0, -10.118]], "the_16_nearest_atoms_from_the_guest_by_charge_Å": {"+1": [["O", 1.15, -1.95, 0.21], ["O", -1.41, 0.59, -1.72], ["O", 1.24, 1.18, -1.6], ["O", -0.11, 1.31, 1.96], ["Hf", -1.11, -0.48, 2.17], ["O", -1.7, -1.89, 0.51], ["Hf", 2.36, -0.67, -0.96], ["O", 0.58, -1.52, -2.11], ["Hf", -0.54, 2.38, -1.14], ["O", 2.53, 0.41, 0.92], ["O", -2.52, 0.46, 0.94], ["Hf", -0.43, -2.99, -0.79], ["Hf", -3.1, -0.56, -0.87], ["O", 0.49, -1.55, 2.86], ["Hf", 1.82, 2.11, 1.77], ["O", 0.74, 3.3, 0.33]], "0": [["O", 1.15, -1.96, 0.12], ["O", -1.39, 0.57, -1.79], ["O", -0.15, 1.32, 1.95], ["O", 1.26, 1.17, -1.64], ["Hf", -1.22, -0.48, 2.12], ["O", -1.73, -1.9, 0.42], ["Hf", 2.36, -0.66, -1.04], ["O", -2.53, 0.5, 0.8], ["Hf", -0.54, 2.35, -1.2], ["O", 2.53, 0.39, 0.88], ["O", 0.59, -1.52, -2.19], ["Hf", -0.43, -2.99, -0.87], ["Hf", 1.81, 2.08, 1.73], ["O", 0.52, -1.57, 2.81], ["Hf", -3.09, -0.58, -0.95], ["O", 0.75, 3.28, 0.27]], "-1, not settled": [["O", -1.14, -1.96, 0.1], ["O", 1.39, 0.56, -1.82], ["O", -1.26, 1.18, -1.61], ["O", 0.19, 1.32, 1.97], ["Hf", 1.3, -0.42, 2.06], ["O", 2.42, 0.6, 0.59], ["O", 1.76, -1.89, 0.4], ["Hf", -2.35, -0.63, -1.04], ["Hf", 0.59, 2.35, -1.18], ["O", -2.51, 0.39, 0.9], ["O", -0.56, -1.52, -2.2], ["Hf", 0.44, -2.99, -0.88], ["O", -0.52, -1.55, 2.81], ["Hf", -1.78, 2.1, 1.74], ["Hf", 3.09, -0.56, -0.99], ["O", -0.76, 3.27, 0.29]], "-3, not settled": [["O", -1.52, 1.41, 1.02], ["O", -0.99, -1.6, -1.4], ["O", 0.56, -0.72, 2.18], ["O", 1.36, 1.7, 1.06], ["O", 1.73, -1.02, -1.43], ["O", 1.17, 1.63, -1.7], ["O", -1.65, 1.35, -1.69], ["O", -1.97, -1.38, 1.31], ["Hf", -0.22, 0.0, -2.78], ["Hf", 2.33, 0.26, 2.24], ["Hf", -0.38, -2.45, 2.27], ["Hf", -0.31, 2.58, 2.18], ["Hf", -2.53, -2.46, -0.44], ["Hf", -2.93, 0.28, 2.08], ["Hf", 2.59, 2.51, -0.38], ["Hf", 2.63, -2.47, -0.43]], "-5, not settled": [["O", -1.67, -1.39, 0.45], ["O", 0.93, 1.43, -1.57], ["O", -0.58, 1.94, 1.18], ["O", 1.56, -1.72, 0.48], ["O", -1.17, -0.68, -1.98], ["O", 1.9, 1.06, 1.05], ["Hf", 0.37, 0.68, 2.59], ["O", 1.7, -0.9, -1.97], ["Hf", 2.74, 0.18, -0.62], ["Hf", -0.03, -2.81, -0.21], ["O", -1.79, 1.86, -1.19], ["Hf", -2.79, 0.09, -0.62], ["Hf", -0.03, 2.96, -0.61], ["Hf", 0.34, 0.17, -3.17], ["O", -1.14, -0.85, 3.19], ["O", -3.14, 1.05, 1.28]]}}}, "notes": {"on all the methods": ["Charges from +1 to −5 were calculated, in a supercell of 96 atoms whose images lie 10.5 Å apart. There, at one mean-value k-point, away from Γ, VASP relaxed 151 defect structures with PBEsol, and then, with r²SCAN, the best at each charge that the defect held. A relaxation stops, often at its first step in the second functional, once it is predicted to gain under 4 meV more in the first or 8 meV in the second (16 after its first step), and that gain is counted. One that runs out of steps may have up to 50 meV left. The size correction (after Kumagai and Oba) uses a static permittivity of 19 to 24 by axis. Of the structures in PBEsol, 84 began from random places, at charges of +1, 0, −1, −2, −3, −4 and −5. Where PBEsol left other forms near the best there, the lowest few were relaxed in r²SCAN too. Last, nine in PBEsol began from the best structure of a nearby charge. That stage, with its finds carried to nearby charges, lowered the first supercell's own state by 0.08 eV at −1, 0.17 eV at −2, 0.16 eV at −3, 0.37 eV at −4 and 0.34 eV at −5. Since the first supercell's size can decide between close structures, one more of them, at a charge of −1, was relaxed in r²SCAN in a larger one too. For the charge −1 such a structure lies 0.14 eV (2% of HSE06's gap) below the earlier choice there, and 0.15 eV below it in the first supercell. It takes that one's place in both cells. A structure that was replaced didn't go on to the hybrids, in which it could be the lower.", "Only its likeliest places and some random ones were calculated, so a lower one may have been missed.", "A guest that takes a host atom's site, and leaves that atom between the others, can count as this defect too, but the search often misses such forms. The values aren't compared with those of the two as separate defects, which may cost less.", "At a charge of −3 it has in effect taken one Hf's site in the first supercell, so the atom without a site is the host's.", "Only the nearest neighbours are listed, so longer bonds may be left out.", "Every value leaves out spin–orbit coupling, which in r²SCAN narrows the host's gap by 0.05 eV (1%).", "The host was relaxed with its symmetry kept. On a coarser k-mesh that both codes took, VASP's gap with the supercell's PAW files differs from our DFT code's in HSE06 by −0.092 eV (−1.5%), and in DD-RSH-CAM by −0.169 eV (−2.4%). The conduction-band bottom is set by our DFT code's gap, so depths below it from VASP's cells would change by as much against VASP's own.", "DD-RSH-CAM's share of exact exchange comes from the electronic permittivity in r²SCAN, and wasn't made self-consistent. Fitted to the screening in the random-phase approximation on r²SCAN's bands, its inverse range is 1.53 Å⁻¹.", "The search can still miss a lower structure. In 91 settled defects of a random sample, twelve further random starting structures at each charge that they held lowered the least energy at some Fermi level by over 0.1 eV in 11, in r²SCAN's first supercell. The median of those falls was 0.4 eV (17% of the gap), and the largest 1.9 eV. Counting unstable charges too, 27 of 424 states fell by over 0.1 eV. This record's values include no such further random structures.", "At a charge of −1, −2, −3, −4 and −5, the stage with random starts replaced the search's earlier state, for a gain of under 0.5 eV. That earlier state may not have gone on to any larger supercell or hybrid, where it could be the lower. ", "To scale any error here, 0.1 eV is 1.6% of this crystal's gap in HSE06. The tests and other runs of ours that the methods' notes cite mostly used earlier builds of the programs."], "on r²SCAN": ["Aligned by the mean electrostatic potential, HSE06's valence-band top lies 0.73 eV below r²SCAN's, and its conduction-band bottom 0.46 eV above r²SCAN's, whose gap is 4.90 eV with the supercell's settings. Unless it is said below, a deep level stays put while those edges move, so its depth changes by that edge's shift.", "With r²SCAN, VASP also relaxed the states that are stable or nearly so in a larger supercell, of 192 atoms whose images lie 14.3 Å apart, and corrected them likewise. That changed their energies by +0.03 eV at +1, −0.02 eV at 0, −0.02 eV at 0 with the electron trapped, −0.07 eV at −1, −0.12 eV at −2, −0.13 eV at −3, −0.08 eV at −4 and −0.10 eV at −5. The results include those changes, while the structures and the relaxation that follows a capture are the first cell's. Any other charge takes the change of the nearest one that was repeated without a trapped carrier, or of that one's earlier structure where the larger cell chose another. Counting from the valence-band top, and with the structures that the larger cell chose, the first cell alone gave (+1/0) at 4.69 eV; (0/−1) unsettled at 5.01 eV; (−1/−3) at 5.20 eV; (−3/−5) at 5.48 eV. Not all of that is settled.", "At the level (+1/0) the electron is localised on a pair of Hf that were 3.11 Å apart. Its energy is taken from the orbital that it fills, in the distorted cell with that orbital empty, since r²SCAN would spread it out, and moves with the conduction-band bottom from r²SCAN to HSE06.", "At a charge of +1, it has 8 O at 2.27 to 2.73 Å and 3 Hf at 2.48 to 2.69 Å, and one O atom has moved 1.1 Å away from it. At a charge of −1, it has 8 O at 2.27 to 2.73 Å and 3 Hf at 2.48 to 2.69 Å, and one O atom has moved 1.1 Å away from it. At a charge of −3, it has 8 O at 2.31 to 2.74 Å and 1 Hf at 2.79 Å, and one Hf atom has moved 2.4 Å away from it. At a charge of −5, it has 6 O at 2.22 to 2.42 Å and 1 Hf at 2.70 Å, and one O atom has moved 1.0 Å away from it. At a charge of 0 the defect has the localised electron. It is shared by two Hf, which close from 3.11 to 2.89 Å and hold 45% and 25% of its orbital.", "At a charge of 0 the defect can capture a hole from the valence-band top, which frees 4.64 eV. The atoms then move, by 3.3 amu^½ Å in mass-weighted distance, and give 1.21 eV to phonons, so the emission peaks at 3.44 eV. Of that relaxation, 0.30 eV is the correction for the cell's size, mostly for the ions' polarisation beyond it. The motion and its forces are only those within the cell. By the forces that set off that motion, the phonons' mean energy is 56 meV, and so the Huang–Rhys factor is 22. That makes the band 0.61 eV wide at half its height in the cold, and 0.69 eV at 300 K. The two states' parabolas cross 2.4 eV up, which is the classical barrier to capture without light. Any error in HSE06's gap passes into these energies. Stiff modes rule the phonons' mean energy, so the Huang–Rhys factor is a lower bound. The hole is taken from its band's edge, though by this method it first traps itself in this crystal, by 0.57 eV, which would lower the zero-phonon line by as much. In our tests of an earlier version of this method in GaN, emission peaks were 0.15 to 0.9 eV too low, or 4 to 26% of its gap.", "At a charge of −5 the correction for the cell's size is 0.5 eV. It takes the charge as a point, and hasn't been tested here at so high a charge, so what rests on that state is less sure than usual. At a charge of −1 or −3 or −5 the defect has more electrons than its kind usually holds. The extra electrons may be trapped on the host's atoms beside it, and no run shows whether they would be lower if trapped far away. The search stops at a charge of −5, though the defect may have room for more electrons. So a level may be missing, and the formation energy too high where the Fermi level is high.", "A charge more negative than 0 would be unusual for this defect, and isn't counted. By this method an electron also traps itself in the perfect crystal, by 0.36 eV, so no more than the rest of its depth binds it to the defect. Whether a charge more negative than 0 is stable isn't known, since that turns on an energy that this method can't give.", "These numbers aren't settled, and are only for information. With the Fermi level at the valence-band top, the formation energy came out at 12.62 eV at a charge of −1, 17.82 eV at −2, 22.95 eV at −3, 28.59 eV at −4 and 33.94 eV at −5. Counted from the valence-band top, the runs put the level (0/−1) at 4.97 eV, the level (−1/−3) at 5.17 eV and the level (−3/−5) at 5.50 eV.", "HSE06 often makes so wide a gap too narrow, by a few tenths of an eV or, in the widest, by over 2 eV, so levels may lie further from one edge or both than is given, and one just inside the true gap may be missed. The edges' error also passes into the formation energies of charged states, and of those with a shallow or localised carrier.", "The chemical potentials rest on energies at 0 K in r²SCAN, by our DFT code, of the elements, the host and any competing phases, each relaxed within its symmetry and searched for lower magnetic states in small cells. Those phases were picked from lists of known and predicted crystals by earlier calculations and learned potentials' estimates, so one may have been missed. Unmeasured cells that seem to be only the host with a little of the guest weren't counted.", "Between the charges +1 and −1 this K's Bader charge changes by only 0.01 e, so the carriers that make that difference probably lie mostly on the host's atoms.", "Between the charges −1 and −3 this K's Bader charge changes by only 0.06 e, so the carriers that make that difference probably lie mostly on the host's atoms.", "Between the charges −3 and −5 this K's Bader charge changes by only 0.09 e, so the carriers that make that difference probably lie mostly on the host's atoms."], "on HSE06": ["Our DFT code then relaxed the perfect cell and nine of the defect's structures in HSE06, on the same lattice. The perfect cell's atoms moved by up to 0.01 Å, which gained 0.01 eV, and the defect's structures were given the same moves beforehand. The valence-band top and the gap of 6.09 eV are HSE06's by our DFT code for the crystal's own cell, whose atoms were relaxed likewise, but on a k-mesh and with its symmetry kept. That widened the gap by 0.01 eV.", "The study in r²SCAN has these doubts. A charge more negative than 0 would be unusual for this defect, and isn't counted. By this method an electron also traps itself in the perfect crystal, by 0.36 eV, so no more than the rest of its depth binds it to the defect. Whether a charge more negative than 0 is stable isn't known, since that turns on an energy that this method can't give. The hybrid started only from its structures, so a level beside a charge of −1 isn't settled here either.", "At each structure's end our DFT code searched for a lower electronic state, with the net spin free. The atoms were held in that search, so it can miss a state that is lower only once they have moved. For the states that count it found none more than 0.03 eV lower.", "With r²SCAN, VASP also relaxed the states that are stable or nearly so in a larger supercell, of 192 atoms whose images lie 14.3 Å apart, and corrected them likewise. That changed their energies by +0.03 eV at +1, −0.02 eV at 0, −0.07 eV at −1, −0.12 eV at −2, −0.13 eV at −3, −0.08 eV at −4 and −0.10 eV at −5. HSE06 wasn't run in that cell, and its energies at those charges are given the same changes. Any other charge takes the change of the nearest one that was repeated without a trapped carrier, or of that one's earlier structure where the larger cell chose another. Where its own electron is spread and not trapped, that state takes the change of the one without it.", "As the Fermi level rises through the gap, the defect's charge seems to go from +1 to 0, then −1, then −3, then −5. (+1/0) lies 4.81 eV above the valence-band top and 1.28 eV below the conduction-band bottom. (0/−1) isn't settled, and came out 4.94 eV above the valence-band top and 1.16 eV below the conduction-band bottom. (−1/−3) isn't settled, and came out 5.38 eV above the valence-band top and 0.72 eV below the conduction-band bottom. It takes more than one electron at once, but there the charge −2 lies 0.05 eV higher, so near that a negative U isn't shown. (−3/−5) isn't settled, and came out 5.48 eV above the valence-band top and 0.61 eV below the conduction-band bottom. It takes more than one electron at once, but there the charge −4 lies 0.03 eV higher, so near that a negative U isn't shown.", "Counting from the valence-band top, the study from r²SCAN's energies, in HSE06's gap of 6.08 eV on r²SCAN's structure, has (+1/0) at 4.64 eV; (0/−1) unsettled at 4.97 eV; (−1/−3) at 5.17 eV; (−3/−5) at 5.49 eV. That study's energy at a charge of 0 isn't plain r²SCAN's, whose self-interaction tends to spread a carrier. The trapped electron's energy is taken from its orbital, as calculated in the same structure without that carrier. Not all of that study's levels are settled.", "At a charge of +1, it has 8 O at 2.26 to 2.73 Å and 3 Hf at 2.49 to 2.68 Å, and one O atom has moved 1.1 Å away from it. At a charge of 0, with one unpaired electron and 68% of the atoms' spin on two Hf, it has 8 O at 2.26 to 2.73 Å and 3 Hf at 2.50 to 2.69 Å, and one O atom has moved 1.1 Å away from it. At a charge of −1, it has 8 O at 2.26 to 2.73 Å and 3 Hf at 2.48 to 2.68 Å, and one O atom has moved 1.1 Å away from it. At a charge of −3, it has 8 O at 2.29 to 2.74 Å and 1 Hf at 2.80 Å, and one Hf atom has moved 2.4 Å away from it. At a charge of −5, it has 6 O at 2.22 to 2.41 Å, and one O atom has moved 1.1 Å away from it.", "The defect's own relaxation in HSE06 gained 0.02 eV at +1, 0.02 eV at 0, 0.02 eV at −1, 0.01 eV at −2, 0.02 eV at −3, 0.03 eV at −4 and 0.03 eV at −5. With self-interaction taken out, the study in r²SCAN traps an electron 1.44 eV from the conduction-band bottom, at a charge of 0. Methods can differ by half an eV or more on such a carrier, even on one structure.", "At a charge of 0 the defect can capture a hole from the valence-band top, which frees 4.81 eV. The atoms then move, by 3.4 amu^½ Å in mass-weighted distance, and give 1.27 eV to phonons, so the emission peaks at 3.54 eV. Of that relaxation, 0.26 eV is the correction for the cell's size, mostly for the ions' polarisation beyond it. The motion and its forces are only those within the cell. By the forces that set off that motion, the phonons' mean energy is 58 meV, and so the Huang–Rhys factor is 22. That makes the band 0.64 eV wide at half its height in the cold, and 0.71 eV at 300 K. The two states' parabolas cross 2.5 eV up, which is the classical barrier to capture without light. Any error in HSE06's gap passes into these energies. Stiff modes rule the phonons' mean energy, so the Huang–Rhys factor is a lower bound. This hybrid's light, as it's calculated here, wasn't checked against measurement.", "At a charge of −5 the correction for the cell's size is 1.3 eV. It takes the charge as a point, and hasn't been tested here at so high a charge, so what rests on that state is less sure than usual. At a charge of −1 or −3 or −5 the defect has more electrons than its kind usually holds. The extra electrons may be trapped on the host's atoms beside it, and no run shows whether they would be lower if trapped far away. The search stops at a charge of −5, though the defect may have room for more electrons. So a level may be missing where the Fermi level is high.", "HSE06 often makes so wide a gap too narrow, by a few tenths of an eV or, in the widest, by over 2 eV, so levels may lie further from one edge or both than is given, and one just inside the true gap may be missed."], "on DD-RSH-CAM": ["Our DFT code then relaxed the perfect cell and nine of the defect's structures in DD-RSH-CAM, on the same lattice. The perfect cell's atoms moved by up to 0.01 Å, which gained 0.03 eV, and the defect's structures were given the same moves beforehand. The valence-band top and the gap of 7.12 eV are DD-RSH-CAM's by our DFT code for the crystal's own cell, whose atoms were relaxed likewise, but on a k-mesh and with its symmetry kept. That widened the gap by 0.03 eV. DD-RSH-CAM's share of exact exchange falls from 100% at short range to 21% at long range, which is the inverse of the crystal's electronic permittivity, and is half way between at 0.3 Å. Where a band edge is made of d levels whose shell isn't full, DD-RSH-CAM's gap can be far too wide: by 1 to 3 eV in the monoxides from MnO to NiO (Liu et al., 2020, J. Phys.: Condens. Matter 32, 015502). In our tests it is 0.7 eV too wide in TiO₂, whose shell is empty, and in LiCoO₂, whose cobalt has no moment, it is 6.5 eV where HSE06 gives 4.2.", "The study in r²SCAN has these doubts. A charge more negative than 0 would be unusual for this defect, and isn't counted. By this method an electron also traps itself in the perfect crystal, by 0.36 eV, so no more than the rest of its depth binds it to the defect. Whether a charge more negative than 0 is stable isn't known, since that turns on an energy that this method can't give. The hybrid started only from its structures, so a level beside a charge of −1 isn't settled here either.", "At each structure's end our DFT code searched for a lower electronic state, with the net spin free. The atoms were held in that search, so it can miss a state that is lower only once they have moved. For the states that count it found none more than 0.03 eV lower.", "With r²SCAN, VASP also relaxed the states that are stable or nearly so in a larger supercell, of 192 atoms whose images lie 14.3 Å apart, and corrected them likewise. That changed their energies by +0.03 eV at +1, −0.02 eV at 0, −0.07 eV at −1, −0.12 eV at −2, −0.13 eV at −3, −0.08 eV at −4 and −0.10 eV at −5. DD-RSH-CAM wasn't run in that cell, and its energies at those charges are given the same changes. Any other charge takes the change of the nearest one that was repeated without a trapped carrier, or of that one's earlier structure where the larger cell chose another. Where its own electron is spread and not trapped, that state takes the change of the one without it.", "As the Fermi level rises through the gap, the defect's charge seems to go from +1 to 0, then −1, then −3, then −4, then −5. (+1/0) lies 5.55 eV above the valence-band top and 1.58 eV below the conduction-band bottom. (0/−1) isn't settled, and came out 5.64 eV above the valence-band top and 1.49 eV below the conduction-band bottom. (−1/−3) isn't settled, and came out 6.07 eV above the valence-band top and 1.06 eV below the conduction-band bottom. It takes more than one electron at once, but there the charge −2 lies 0.04 eV higher, so near that a negative U isn't shown. (−3/−4) isn't settled, and came out 6.16 eV above the valence-band top and 0.97 eV below the conduction-band bottom. (−4/−5) isn't settled, and came out 6.16 eV above the valence-band top and 0.97 eV below the conduction-band bottom.", "Counting from the valence-band top, the study from r²SCAN's energies, in HSE06's gap of 6.1 eV, has (+1/0) at 4.64 eV; (0/−1) unsettled at 4.97 eV; (−1/−3) at 5.17 eV; (−3/−5) at 5.49 eV. That puts (+1/0) 1.44 eV, (−1/−3) 0.92 eV and (−3/−5) 0.59 eV below HSE06's conduction-band bottom. That study's energy at a charge of 0 isn't plain r²SCAN's, whose self-interaction tends to spread a carrier. The trapped electron's energy is taken from its orbital, as calculated in the same structure without that carrier. Not all of that study's levels are settled.", "At a charge of +1, it has 8 O at 2.26 to 2.74 Å and 3 Hf at 2.49 to 2.68 Å, and one O atom has moved 1.1 Å away from it. At a charge of 0, with one unpaired electron and 67% of the atoms' spin on two Hf, it has 8 O at 2.27 to 2.73 Å and 3 Hf at 2.51 to 2.69 Å, and one O atom has moved 1.1 Å away from it. At a charge of −1, it has 8 O at 2.25 to 2.72 Å and 3 Hf at 2.48 to 2.68 Å, and one O atom has moved 1.2 Å away from it. At a charge of −3, it has 8 O at 2.30 to 2.74 Å and 1 Hf at 2.80 Å, and one Hf atom has moved 2.4 Å away from it. At a charge of −4, with one unpaired electron and 59% of the atoms' spin on two Hf, it has 6 O at 2.22 to 2.46 Å, and one O atom has moved 1.0 Å away from it.", "The defect's own relaxation in DD-RSH-CAM gained 0.02 eV at +1, 0.02 eV at 0, 0.02 eV at −1, 0.02 eV at −2, 0.02 eV at −3, 0.03 eV at −4 and 0.03 eV at −5. With self-interaction taken out, the study in r²SCAN traps an electron 1.44 eV from the conduction-band bottom, at a charge of 0. Methods can differ by half an eV or more on such a carrier, even on one structure.", "At a charge of 0 the defect can capture a hole from the valence-band top, which frees 5.55 eV. The atoms then move, by 3.4 amu^½ Å in mass-weighted distance, and give 1.36 eV to phonons, so the emission peaks at 4.18 eV. Of that relaxation, 0.26 eV is the correction for the cell's size, mostly for the ions' polarisation beyond it. The motion and its forces are only those within the cell. By the forces that set off that motion, the phonons' mean energy is 58 meV, and so the Huang–Rhys factor is 23. That makes the band 0.66 eV wide at half its height in the cold, and 0.74 eV at 300 K. The two states' parabolas cross 3.2 eV up, which is the classical barrier to capture without light. Any error in DD-RSH-CAM's gap passes into these energies. Stiff modes rule the phonons' mean energy, so the Huang–Rhys factor is a lower bound. This hybrid's light, as it's calculated here, wasn't checked against measurement.", "At a charge of −5 the correction for the cell's size is 1.3 eV. It takes the charge as a point, and hasn't been tested here at so high a charge, so what rests on that state is less sure than usual. At a charge of −1 or −3 or −4 or −5 the defect has more electrons than its kind usually holds. The extra electrons may be trapped on the host's atoms beside it, and no run shows whether they would be lower if trapped far away. The search stops at a charge of −5, though the defect may have room for more electrons. So a level may be missing where the Fermi level is high."]}, "run_times": ["HSE06 single point, with a search for lower states, in our DFT code, 2 runs (96 to 97 atoms): 424 to 877 s each on 8 vCPUs (AMD EPYC, Intel Xeon).", "HSE06 relaxation, with a search for lower states, in our DFT code, 10 runs (96 to 97 atoms): 593 to 7,567 s each on 8 vCPUs (AMD EPYC, Intel Xeon).", "HSE06 band edges of the host in our DFT code (12 atoms): 23 s on 16 vCPUs (AMD EPYC).", "HSE06 relaxation of the host's own cell in our DFT code (12 atoms): 108 s on 8 vCPUs (Intel Xeon).", "HSE06 band edges of the host in our DFT code (12 atoms): 85 s on 8 vCPUs (Intel Xeon).", "DD-RSH-CAM single point, with a search for lower states, in our DFT code, 2 runs (96 to 97 atoms): 646 to 1,168 s each on 8 vCPUs (AMD EPYC, Intel Xeon).", "DD-RSH-CAM relaxation, with a search for lower states, in our DFT code, 10 runs (96 to 97 atoms): 1,048 to 6,534 s each on 8 vCPUs (AMD EPYC, Intel Xeon).", "DD-RSH-CAM band edges of the host in our DFT code (12 atoms): 36 s on 16 vCPUs (AMD EPYC).", "DD-RSH-CAM relaxation of the host's own cell in our DFT code (12 atoms): 129 s on 8 vCPUs (AMD EPYC).", "DD-RSH-CAM band edges of the host in our DFT code (12 atoms): 186 s on 8 vCPUs (Intel Xeon).", "HSE06 single point of a reference in our DFT code (1 atoms): 16 s on 8 vCPUs (AMD EPYC).", "r²SCAN single point, with a search for lower states, in our DFT code, 6 runs (96 to 97 atoms): 101 to 342 s each on 8 vCPUs (AMD EPYC, Intel Xeon).", "r²SCAN single point of a reference in our DFT code (1 atoms): 4 s on 8 vCPUs (AMD EPYC).", "G₀W₀ of the host in our DFT code (12 atoms): 14 s on 16 vCPUs (AMD EPYC).", "G₀W₀ of a doped supercell in our DFT code, 2 runs (97 atoms): 344 to 402 s each on 16 vCPUs (Intel Xeon)."]}